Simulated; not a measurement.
{"formula": "Sn2S3", "space_group": "P2_1/m", "property": "one free layer's structure and bands, and the energy to peel it off the crystal", "method": {"name": "r²SCAN+rVV10, with HSE06 for the gap that is marked so", "program": "dft", "known_error": "In our tests its exfoliation energies lay within the wide scatter of measurements for three crystals and 35% under the one measurement for a fourth, the gaps of 11 monolayers were on average a fifth narrower than tunnelling spectra give on a substrate (which itself narrows them), and the ionisation energies of three dichalcogenides were within 0.15 eV of the usual values on a substrate, so that with the narrow gaps their affinities came out 0.4 to 0.6 eV too large, while wide-gap BN's ionisation energy was 1.5 eV too small. Those tests were all without HSE06."}, "notes": ["Here k is in the reciprocal vectors of the layer's cell.", "The layer's other figures leave out spin–orbit coupling.", "The shortest contact between the crystal's layers is S–S.", "The layer was relaxed with about 14 Å of vacuum between its images, keeping its symmetry, and wasn't tested for distortions or unstable vibrations. Its cell is converged to about 0.3% by its stress, with any steps made between relaxations in fixed cells.", "The space group and the ground state are the bulk crystal's, as are the sizes of the errors in the later notes, though their warnings about the method hold for the layer too."], "caution": "Some of these results are doubtful; see the notes after them.", "structure": {"free_layer": {"layer_group_in_its_standard_setting": "p2_1/m11", "cell": {"a": 3.696, "b": 10.594, "gamma": 90.0}, "columns": ["element", "x", "y", "height_Å"], "atoms": [["Sn", 0.75, 0.9658, -1.673], ["Sn", 0.75, 0.6435, -0.404], ["Sn", 0.25, 0.3565, 0.404], ["Sn", 0.25, 0.0342, 1.673], ["S", 0.25, 0.7257, -1.901], ["S", 0.75, 0.4185, -1.298], ["S", 0.25, 0.124, -0.739], ["S", 0.75, 0.876, 0.739], ["S", 0.25, 0.5815, 1.298], ["S", 0.75, 0.2743, 1.901]], "relaxed_in": "r²SCAN+rVV10"}, "bulk_crystal": {"cell": {"a": 7.651, "b": 3.755, "c": 8.511, "beta": 98.19}, "sites": [["Sn", "2e", 0.1163, 0.25, 0.3408], ["Sn", "2e", 0.6715, 0.25, 0.1319], ["S", "2e", 0.1152, 0.25, 0.8987], ["S", "2e", 0.5564, 0.25, 0.8297], ["S", "2e", 0.7972, 0.25, 0.4401]], "relaxed_in": "r²SCAN+rVV10", "starting_structure": "a calculated one from the Alexandria database"}}, "values": {"exfoliation_energy_meV_per_Å2": 19.8, "exfoliation_energy_meV_per_atom": 79, "layer_band_gap_eV": 1.28, "layer_gap_is_direct": false, "layer_least_direct_gap_eV": 1.65, "layer_valence_top_at": "a point near k = (0.07, 0.5)", "layer_conduction_bottom_at": "a point near k = (0.45, 0.5)", "layer_band_gap_hse06_eV": 1.72, "layer_band_gap_with_spin_orbit_eV": 1.28, "layer_ionisation_energy_eV": 5.89, "layer_electron_affinity_eV": 4.61, "layer_magnetic_order": "none", "layer_thickness_between_outermost_nuclei_Å": 3.8, "layer_strain_when_freed_percent": {"least": -1.6, "greatest": -0.1}, "layer_spacing_in_the_crystal_Å": 6.08, "shortest_contact_between_layers_Å": 3.24}, "ground_state": {"method": "r²SCAN+rVV10", "program": "dft", "energy_above_hull_meV_per_atom": 72, "magnetic_order": "none"}, "notes_on_the_results": {"notes": ["Where the edges lie is less sure than the gap, since other valleys may come close.", "In HSE06, by the DFT code, at the same positions and without spin–orbit coupling, the layer's gap is 1.72 eV, indirect by 0.37 eV. The crystal's gap in HSE06 is 0.95 eV.", "In the DFT code's r²SCAN+rVV10, the layer's gap is 1.28 eV with spin–orbit coupling and 1.28 eV without.", "The remaining notes are on the crystal's structure and ground state.", "The crystal lies 72 meV per atom above another structure of this formula, a measured one (COD 9011236) in space group Pnma.", "At its size, the gap in r²SCAN+rVV10 is typically 20 to 40% too narrow, by our tests, and can be under half the real one."]}, "run_times": {"this_property": ["r²SCAN+rVV10 single point, 12 runs (10 atoms): from 10 s (10 k-points, cell with vacuum) to 20 s (144 k-points) on 4 vCPUs (AMD EPYC), summing to 2.8 min.", "r²SCAN+rVV10 single point (10 atoms, 144 k-points): 7 s on 16 vCPUs (AMD EPYC).", "r²SCAN+rVV10 relaxation in a fixed cell, 4 runs (10 atoms, 24 k-points, cell with vacuum): from 9 s (8 steps) to 11 s (6 steps) on 16 vCPUs (AMD EPYC), summing to 39 s.", "r²SCAN+rVV10 single point with band energies, 6 runs (10 atoms, cell with vacuum): from 6 s (18 k-points, bands at 33 k-points) to 12 s (16 k-points, bands at 54 k-points) on 16 vCPUs (AMD EPYC), summing to 54 s.", "HSE06 single point with band energies (10 atoms, 18 k-points, bands at 5 k-points, cell with vacuum): 27 s on 32 vCPUs (AMD EPYC).", "HSE06 single point with band energies (10 atoms, 72 k-points, bands at 5 k-points): 26 s on 16 vCPUs (AMD EPYC).", "r²SCAN+rVV10+SOC single point with band energies (10 atoms, 10 k-points, bands at 17 k-points, cell with vacuum): 17 s on 16 vCPUs (AMD EPYC).", "Together these used 64 vCPU-minutes."]}}